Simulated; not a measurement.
{"formula": "HfNbGaC", "space_group": "P-3m1", "property": "Bader charges", "method": {"name": "r²SCAN, with Bader's analysis of the density", "program": "our DFT code", "known_error": "In our tests on over 100 crystals, our DFT code's and VASP's mean charges of an element differed by 0.01 e in the median, and by about 0.3 e at most, in perchlorates, where our DFT code's match a calculation with all the electrons."}, "notes": ["Sites are numbered by element in the order of the structure's list, and are given only where an element's atoms differ by 0.05 e or more.", "A Bader charge is not an oxidation state: in a salt it's usually smaller, and in an alloy it also counts how the atoms share the space.", "Our own script averages the atoms' charges, and gives any maximum of the density on a bond between two like atoms of a non-metal or metalloid to those atoms.", "Electrons between the atoms, as in an electride, count as an atom's unless the density has a maximum there.", "The values leave out spin–orbit coupling."], "values": {"mean_charges_e": {"Hf": 1.64, "Nb": 1.3, "Ga": -0.87, "C": -2.06}, "charges_of_unlike_sites_e": {"C1": -2.23, "C2": -1.9}, "mean_basin_volumes_Å3": {"Hf": 13.4, "Nb": 14.0, "Ga": 21.4, "C": 12.4}}, "structure": {"cell": {"a": 3.209, "c": 13.731}, "sites": [["Hf", "2d", "1/3", "2/3", 0.0924], ["Nb", "2d", "1/3", "2/3", 0.4136], ["Ga", "2d", "1/3", "2/3", 0.7442], ["C", "1a", 0, 0, 0], ["C", "1b", 0, 0, 0.5]], "relaxed_in": "r²SCAN", "starting_structure": "a calculated one, made by putting other elements into a structure from the Materials Project or the Crystallography Open Database and relaxing it with the learned potential PET-OMat"}, "ground_state": {"method": "r²SCAN", "program": "our DFT code", "energy_above_hull_meV_per_atom": 35, "magnetic_order": "none"}, "run_times": {"this_property": ["Our DFT code, r²SCAN single point with Bader charges (8 atoms, 900 k-points): 25 s on 4 vCPUs (AMD EPYC)."]}}